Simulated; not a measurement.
{"formula": "SrGaTaO5", "space_group": "C2/c", "property": "point defect", "of": {"defect": "Ga vacancy"}, "method": {"name": "r²SCAN supercell at one k-point, searched from several starting structures in PBEsol, corrected for its size, and set against HSE06's band edges", "program": "VASP 6.6.1, with our DFT code for the band edges and the permittivity, and pydefect 0.10.1 for the correction", "known_error": "This sort of defect wasn't checked systematically, but donors' levels deeper than 0.1 eV were 0.4 eV from measured ones on average, and anion vacancies' 0.6 eV, and localised holes were up to 0.8 eV too deep; formation energies were 0.5 eV off for Schottky and Frenkel pairs, nearly all in halides, and a like calculation of neutral oxygen vacancies was 0.8 eV off."}, "notes": ["Charges from +3 to −3 were calculated, in a supercell of 80 atoms whose images lie 10.5 Å apart. There, at one mean-value k-point, away from Γ, VASP relaxed 54 defect structures with PBEsol, and then, with r²SCAN, the best at each charge that the defect held. A relaxation stops, often at its first step in the second functional, once it is predicted to gain under 4 meV more in the first or 8 meV in the second, and that gain is counted. One that runs out of steps may have up to 50 meV left. The size correction (after Kumagai and Oba) uses a static permittivity of 13 to 38 by axis.", "Each charge's spin was chosen at a k-point that splits degenerate levels, and in PBEsol unless another came close there, so a higher one may be the true one. Only the nearest neighbours are listed, so longer bonds may be left out. In such a compound of Ta, HSE06's gap may be too wide as well as too narrow, and the levels' depths err with it. The edges' error also passes into the formation energies of charged states, and of those with a shallow or localised carrier.", "The remaining notes are on the crystal's structure and ground state.", "In a wide-gap oxide of Ti, V, Nb, Ta, Mo or W, the gap in r²SCAN is typically 0 to 15% below the measured edge of absorption, by our tests."], "caution": "Some of these results are doubtful; see the notes after them.", "structure": {"cell": {"a": 6.912, "b": 9.239, "c": 7.482, "beta": 113.98}, "sites": [["Sr", "4e", 0, 0.3301, 0.25], ["Ga", "4e", 0, 0.6864, 0.25], ["Ta", "4a", 0, 0, 0], ["O", "4e", 0, 0.062, 0.25], ["O", "8f", 0.0961, 0.2008, 0.5999], ["O", "8f", 0.2003, 0.4402, 0.9129]], "relaxed_in": "r²SCAN", "starting_structure": "a calculated one from the Alexandria database"}, "values": {"host_band_gap_eV": 5.22, "stable_charges": [3, 2, 1, -2, -3], "further_charges_may_be_stable": true, "transition_levels": [{"charges": "+3/+2", "above_valence_band_eV": 1.32, "below_conduction_band_eV": 3.9}, {"charges": "+2/+1", "above_valence_band_eV": 1.78, "below_conduction_band_eV": 3.44}, {"charges": "+1/-2", "above_valence_band_eV": 1.78, "below_conduction_band_eV": 3.44}, {"charges": "-2/-3", "above_valence_band_eV": 1.8, "below_conduction_band_eV": 3.43, "kind": "hole localised at the defect"}], "formation_energy_with_fermi_level_at_valence_band_top_eV": {"+3": 0.07, "+2": 1.39, "+1": 3.17, "0": 4.99, "-1": 6.85, "-2": 8.52, "-3": 10.32}, "formation_energy_with_fermi_level_in_mid_gap_eV": 2.49, "growth_for_these_energies": {"favours_the_defect": "most", "chemical_potentials_from_elements_at_0_K_eV": {"Ga": -3.61}, "in_equilibrium_with": ["O₂ gas at 1000 K and 1 bar", "solid Sr₂Ta₂O₇ from the Materials Project"]}, "opposite_growth": {"chemical_potentials_from_elements_at_0_K_eV": {"Ga": -0.09}, "in_equilibrium_with": ["solid Sr₂Ta₂O₇ from the Materials Project", "solid GaO from our own calculations"], "adds_to_formation_energy_eV": 3.52}, "unpaired_electrons": {"+3": 0, "+2": 1, "+1": null, "-2": 1, "-3": 0}, "capture_of_a_carrier": {"charge_before": 1, "captures": "electron", "zero_phonon_line_eV": 3.41, "relaxation_energy_eV": 1.47, "mean_phonon_energy_meV": 78, "huang_rhys_factor": null, "classical_barrier_to_nonradiative_capture_eV": 0.64, "emission_peak_if_radiative_eV": 1.94, "emission_width_at_300_K_eV": 0.84}}, "ground_state": {"method": "r²SCAN", "program": "our DFT code", "energy_above_hull_meV_per_atom": 0, "magnetic_order": "none"}, "notes_on_the_results": {"notes": ["Aligned by the mean electrostatic potential, HSE06's valence-band top lies 0.74 eV below r²SCAN's, and its conduction-band bottom 0.34 eV above r²SCAN's, whose gap is 4.14 eV with the supercell's settings. These values leave out spin–orbit coupling, which narrows the ground state's gap by 0.05 eV. Unless it is said below, a deep level stays put while those edges move, so its depth changes by that edge's shift.", "The level (+1/−2) takes more than one electron at once (negative U), and there the charge 0 lies 0.03 eV higher and −1 lies 0.11 eV higher. At the level (−2/−3) the hole is localised on a single O (one with 2 Sr and 1 Ta neighbours). Its energy is taken from the orbital that it empties, in the distorted cell with that orbital filled, since r²SCAN would spread it out, and moves with the valence-band top from r²SCAN to HSE06.", "At a charge of −3, its 4 nearest O (at first 1.84 Å away) move by 0.1 to 0.3 Å outwards. At a charge of +1, with two unpaired electrons and 82% of the atoms' spin on two O, one O atom nearby moves 1.8 Å, into the empty site, and then has 1 O at 1.27 Å. At a charge of +2, with one unpaired electron and 92% of the atoms' spin on three O, one O atom nearby moves 2.1 Å, into the empty site, and then has 2 O at 1.38 Å. At a charge of +3, one O atom nearby moves 1.6 Å, into the empty site, and then has 2 O at 1.42 to 1.45 Å, while one other O atom moves 1.6 Å towards the site, and 4 atoms have between them formed 3 O–O bonds of 1.42 to 1.45 Å. At a charge of −2 the defect has the localised hole. 73% of its orbital is on one O, with 15% on another O nearby. The first O's bond to Ta, of 1.85 Å, lengthens by 0.21 Å, and its 2 bonds to Sr, of 2.49 to 2.71 Å, lengthen by 0.08 Å.", "At a charge of −1 it or the atoms near it can rearrange, but the best such structure that was found misses being stable by 0.11 eV where it comes nearest: one O atom nearby moves 2.6 Å, into the empty site, and then has 1 O at 1.48 Å.", "At a charge of +1 the defect can capture an electron from the conduction-band bottom, which frees 3.41 eV. The atoms then move, by 7.3 amu^½ Å in mass-weighted distance, and give 1.47 eV to phonons, so the emission peaks at 1.94 eV. Of that relaxation, 0.40 eV is the correction for the cell's size, mostly for the ions' polarisation beyond it. The motion and its forces are only those within the cell. By the forces that set off that motion, the phonons' mean energy is 78 meV, and so the Huang–Rhys factor is 19. That makes the band 0.80 eV wide at half its height in the cold, and 0.84 eV at 300 K. The two states' parabolas cross 0.64 eV up, which is the classical barrier to capture without light. Any error in HSE06's gap passes into these energies. This capture is at the level (+1/0), 1.81 eV above the valence-band top and 3.41 eV below the conduction-band bottom. That isn't among the levels above, since the state at a charge of 0 misses being stable by 0.03 eV where it comes nearest. In that state, with one unpaired electron and 88% of the atoms' spin on two O, one O atom nearby moves 2.9 Å, into the empty site, and then has 1 O at 1.34 Å. Stiff modes rule the phonons' mean energy, and far softer ones the atoms' motion, so that Huang–Rhys factor can't be trusted. In our tests in GaN, this method's emission peaks were 0.15 to 0.9 eV too low.", "At a charge of −1 or above, the vacancy's holes can bond the anions around it in many ways. So further starting structures brought those anions together, or moved one towards the empty site. The most promising new structures, if any, were also relaxed in r²SCAN, and count where it finds them clearly lower. A still lower one isn't ruled out. The spin isn't settled, since with no unpaired electrons the charge of +1 lies only about 0.13 eV higher than with two.", "By this method a hole also traps itself in the perfect crystal, by 0.84 eV, so no more than the rest of its depth binds it to the defect.", "O₂ is taken as no richer than at 1000 K and 1 bar, and all else is at 0 K. With the Fermi level less than 1.78 eV below the conduction-band bottom its energy is below zero, so it would form until it had pushed the Fermi level back."]}, "run_times": {"this_property": ["Our DFT code, r²SCAN single point (16 atoms, 45 k-points): 3 s on 4 vCPUs (AMD EPYC 9R05).", "Our DFT code, HSE06 single point with band energies (16 atoms, 24 k-points, bands at 1 k-point): 41 s on 16 vCPUs (AMD EPYC).", "Our DFT code, r²SCAN single point with band energies (16 atoms, 100 k-points, bands at 4 k-points): 12 s on 4 vCPUs (Intel Xeon 6975P-C).", "Our DFT code, r²SCAN DFPT Γ-point phonons, permittivity and Born charges with their ground state (16 atoms, 45 k-points, further k-points of its own for the field's response): 27 s on 16 vCPUs (AMD EPYC).", "pydefect, finite-size charge corrections, 67 runs: 2 to 4 s each on 4 vCPUs, summing to 2.8 min.", "Its runs, timed or not, include those on the perfect crystal, and any on an element, but not those behind its hull of competing phases."]}}